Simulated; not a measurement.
{"formula": "C5H4CuN3O", "space_group": "Pnma", "property": "spin–orbit splittings at the band edges", "method": {"name": "r²SCAN with spin–orbit coupling", "program": "dft", "known_error": "In our tests on 11 semiconductors with no atom heavier than tellurium, r²SCAN's split-off energies were typically 5% under the measured ones (in Carrier and Wei, arXiv:cond-mat/0403409), while its gaps are usually too narrow, and its spin splittings have had only one test against measurement (Sakano et al., arXiv:1205.3005)."}, "notes": ["The bands, and so the gap, were made self-consistent with spin–orbit coupling, with no atom moved.", "The crystal has an inversion, which with time reversal keeps every level twofold, so no band's spins are split.", "The remaining notes are on the crystal's structure and ground state.", "r²SCAN+rVV10 puts Cu's and Ag's filled d levels too high, so such a compound's gap is typically 0.6 to 1.1 eV too narrow, and can close."], "caution": "The crystal's structure or ground state is in some doubt; see the notes after the results.", "values": {"r²SCAN_gap_without_the_coupling_eV": 1.09, "r²SCAN_gap_with_the_coupling_eV": 1.05, "valence_top_at": "Γ", "conduction_bottom_at": "Γ", "valence_spin_splitting_meV": 0, "valence_spin_splitting_coefficient_α_eV_Å": 0, "conduction_spin_splitting_meV": 0, "conduction_spin_splitting_coefficient_α_eV_Å": 0}, "structure": {"cell": {"a": 5.72, "b": 11.679, "c": 8.733}, "sites": [["Cu", "4c", 0.1832, 0.25, 0.147], ["C", "4c", 0.1208, 0.25, 0.4921], ["C", "8d", 0.0436, 0.5271, 0.8546], ["C", "8d", 0.1197, 0.0753, 0.9155], ["O", "4c", 0.1979, 0.25, 0.6192], ["N", "4c", 0.0411, 0.25, 0.3647], ["N", "8d", 0.077, 0.1039, 0.0623], ["H", "8d", 0.0771, 0.5498, 0.7364], ["H", "8d", 0.213, 0.1366, 0.8451]], "relaxed_in": "r²SCAN+rVV10", "starting_structure": "a measured one from the Crystallography Open Database"}, "ground_state": {"method": "r²SCAN+rVV10", "program": "dft", "energy_above_hull_meV_per_atom": 247, "magnetic_order": "none"}, "notes_on_the_results": {"notes": ["Without the coupling, neither edge is a threefold level that lies clear of the other bands, so no split-off energy is given.", "The remaining notes are on the crystal's structure and ground state.", "Its volume ends 6% smaller than in the measured structure from which it began."]}, "run_times": {"this_property": ["r²SCAN single point (56 atoms, 16 k-points): 23 s on 4 vCPUs (AMD EPYC).", "r²SCAN single point (56 atoms, 80 k-points): 15 s on 16 vCPUs (AMD EPYC).", "r²SCAN single point with band energies, 2 runs (56 atoms, 16 k-points): 13 s (bands at 17 k-points) and 22 s (bands at 43 k-points) on 16 vCPUs (AMD EPYC).", "r²SCAN+SOC single point with band energies (56 atoms, 16 k-points, with a search for the band edges over many further k-points): 27 s on 16 vCPUs (AMD EPYC).", "Together these used 22 vCPU-minutes."]}}